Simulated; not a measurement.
{"formula": "RhCu2Zn6", "space_group": "C2/m", "property": "Bader charges", "method": {"name": "r²SCAN, with Bader's analysis of the density", "program": "our DFT code", "known_error": "In our tests on over 100 crystals, our DFT code's and VASP's mean charges of an element differed by 0.01 e in the median, and by about 0.3 e at most, in perchlorates, where our DFT code's match a calculation with all the electrons."}, "notes": ["Sites are numbered by element in the order of the structure's list, and are given only where an element's atoms differ by 0.05 e or more.", "A Bader charge is not an oxidation state: in a salt it's usually smaller, and in an alloy it also counts how the atoms share the space.", "Our own script averages the atoms' charges, and gives any maximum of the density on a bond between two like atoms of a non-metal or metalloid to those atoms.", "Electrons between the atoms, as in an electride, count as an atom's unless the density has a maximum there."], "structure": {"cell": {"a": 8.269, "b": 3.785, "c": 7.947, "beta": 107.75}, "sites": [["Rh", "2a", 0, 0, 0], ["Cu", "4i", 0.323, 0, 0.773], ["Zn", "4i", 0.0057, 0, 0.3274], ["Zn", "4i", 0.333, 0, 0.4409], ["Zn", "4i", 0.3375, 0, 0.1054]], "relaxed_in": "r²SCAN", "starting_structure": "a calculated one from the Alexandria database"}, "values": {"mean_charges_e": {"Rh": -0.66, "Cu": -0.1, "Zn": 0.14}, "charges_of_unlike_sites_e": {"Zn1": 0.13, "Zn2": 0.01, "Zn3": 0.28}, "mean_basin_volumes_Å3": {"Rh": 17.1, "Cu": 12.6, "Zn": 12.7}}, "ground_state": {"method": "r²SCAN", "program": "our DFT code", "energy_above_hull_meV_per_atom": 78, "magnetic_order": "none"}, "run_times": {"this_property": ["Our DFT code, r²SCAN single point with Bader charges (9 atoms, 768 k-points): 18 s on 16 vCPUs (AMD EPYC)."]}}